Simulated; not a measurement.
{"material": "amorphous Hf₅₀Zr₂₈La₂₂ oxide", "family": "amorphous high-κ oxides", "design": {"base": "Hf", "second": "Zr", "second_percent": 28, "third": "La", "third_percent": 22, "fourth": null, "fourth_percent": 0, "nitrogen": 0}, "nominal_atomic_percent": {"Hf": 17.3, "La": 7.61, "O": 65.4, "Zr": 9.69}, "method": "The learned potential PET-MAD-S 1.6 cooled 6 melts of about 104 atoms (starting temperature 4200 to 4500 K) at 93 to 99 K/ps, with its pressure corrected to DFT's, to 45% of their starting temperature, and then to 300 K in a few ps. r²SCAN+rVV10 then relaxed each glass's atoms and volume at 0 K. Springs kept the hot anions from pairing. So fast a quench leaves more disorder than a real glass has, and the composition may really crystallise or unmix. VASP then calculated the cells in r²SCAN+rVV10 at one k-point, without spin. A cell counts as relaxed if no force is over 0.15 eV/Å. A learned potential proposes how the ions follow a strain or a field, and directions in which it slides are pinned. That can leave one cell's modulus a fifth too high. The moduli are Voigt's averages, an upper bound. Neighbours are counted within 1.32 times the cation's usual distance to its three nearest anions, and their means are over the cations. The mean bond length averages each kind of bond's median. The formation energy is from the elements' crystals and molecules, whose runs had their own cutoff and k-meshes, with no correction. The electrons' responses are plain r²SCAN's. The spectrum is of independent electrons on a finer mesh, with the empty bands raised by HSE06's shift. Tauc's line is fitted where α is 30,000 to 200,000 per cm, and no gap is given where it ends well below the cells' lowest transitions. The index is at 633 nm, from ε∞ in a finite field, with that spectrum's dispersion.", "check_against_measurements": {"summary": "Against measurements on dense films and bulk glasses of oxides and oxynitrides, this method's mean error, and its root-mean-square error in a change, were: density 1% low and 5% (45 cases); Young's modulus 18% low and 21% (29 cases); index 1% high and 3% (34 cases); dielectric constant κ 3% low and 37% (76 cases); Tauc gap 13% low and 23% (31 cases, and 1 with no value). Over amorphous materials of all sorts, they were 1% high and 2% for 50 bond lengths, and 1% high and 13% for 53 coordination numbers. No formation energy or thermal conductivity was compared.", "properties": {"density": {"bar": "met", "least_change_taken_as_resolved": "12%"}, "Young's modulus": {"bar": "missed, with an error in a change of 21% (23% among films), against a bar of 11% and 64% for predicting no change", "least_change_taken_as_resolved": "26%"}, "refractive index": {"bar": "missed, with an error in a change of 4.1% among films, against a bar of 3.5% and 19% for predicting no change", "least_change_taken_as_resolved": "7%"}, "dielectric constant κ": {"bar": "missed, with an error in a change of 37% (45% among films), against a bar of 15% and 90% for predicting no change", "least_change_taken_as_resolved": "57%"}, "Tauc gap": {"bar": "missed, with an error in a change of 23%, against a bar of 9% and 39% for predicting no change", "least_change_taken_as_resolved": "26%"}, "mean bond length": {"bar": "missed, with an error in a change of 2.7% among films, against a bar of 2% and 22% for predicting no change", "least_change_taken_as_resolved": "4%"}, "mean coordination number": {"bar": "missed, with an error in a change of 13% (15% among films), against a bar of 10% and 69% for predicting no change", "least_change_taken_as_resolved": "17%"}}}, "density_g_per_cm3": {"mean": 7.571, "standard_error": 0.102, "cells": 6}, "youngs_modulus_gpa": {"mean": 133.683, "standard_error": 3.952, "cells": 6}, "refractive_index": {"mean": 2.092, "standard_error": 0.013, "cells": 4}, "static_dielectric_constant": {"mean": 20.189, "standard_error": 1.129, "cells": 4}, "tauc_gap_ev": {"mean": 5.252, "standard_error": 0.077, "cells": 4}, "mean_coordination": {"mean": 6.553, "standard_error": 0.091, "cells": 6}, "mean_bond_length_angstrom": {"mean": 2.213, "standard_error": 0.01, "cells": 6}, "formation_energy_ev_per_atom": {"mean": -3.738, "standard_error": 0.008, "cells": 6}, "reuss_lower_bound_on_youngs_modulus_gpa": 122.205, "neighbours": {"Hf": {"O": {"number": 6.215, "median_distance_angstrom": 2.095}}, "La": {"O": {"number": 7.562, "median_distance_angstrom": 2.521}}, "O": {"Hf": {"number": 1.638, "median_distance_angstrom": 2.095}, "La": {"number": 0.894, "median_distance_angstrom": 2.521}, "Zr": {"number": 0.938, "median_distance_angstrom": 2.127}}, "Zr": {"O": {"number": 6.35, "median_distance_angstrom": 2.127}}}, "spectrum": {"note": "Near and below the gap it includes the defect states that so fast a quench leaves.", "photon_energy_ev": [4.3, 4.8, 5.3, 5.8, 6.3, 6.8, 7.3, 7.8, 8.3], "epsilon_2": [0.0, 0.0, 0.046, 0.437, 1.49, 3.072, 4.382, 5.058, 5.22]}, "notes_on_the_results": {"remarks": ["HSE06's highest filled and lowest empty levels at Γ, which may be a defect's, lie 4.94, 5.39, 5.00, 4.91 eV apart in the cells. It puts the six levels on each side of the gap 1.12 eV further apart, on average, than r²SCAN does.", "Tauc's line is fitted to the cells' mean r²SCAN spectrum of independent electrons, raised by that much, where α is 30,000 to 200,000 cm⁻¹. α first reaches 10,000 cm⁻¹ at 5.45 eV and 100,000 cm⁻¹ at 6.10 eV.", "The cells' own indices are 2.074, 2.066, 2.113, 2.117, and those cells' mean density is 7.469 g/cm³."]}, "run_times": ["melt and quench on the learned potential PET-MAD-S 1.6 (with VASP's single points, to correct its pressure), 6 runs (101 to 104 atoms): 7,630 to 10,573 s each on 4 vCPUs (AMD EPYC).", "r²SCAN+rVV10 relaxation in VASP, 6 runs (101 to 104 atoms): 659 to 5,463 s each on 16 vCPUs (AMD EPYC, Intel Xeon).", "r²SCAN response to a field in VASP, 4 runs (101 to 104 atoms): 3,522 to 4,823 s each on 16 vCPUs (AMD EPYC).", "r²SCAN+rVV10 force constants in VASP, 4 runs (101 to 104 atoms): 883 to 1,764 s each on 16 vCPUs (AMD EPYC, Intel Xeon).", "r²SCAN+rVV10 elastic constants in VASP, 6 runs (101 to 104 atoms): 1,213 to 3,325 s each on 16 vCPUs (AMD EPYC, Intel Xeon).", "HSE06 levels in VASP, 4 runs (101 to 104 atoms): 525 to 743 s each on 16 vCPUs (AMD EPYC, Intel Xeon).", "r²SCAN optical spectrum in VASP, 4 runs (101 to 104 atoms): 1,282 to 2,280 s each on 16 vCPUs (AMD EPYC)."]}